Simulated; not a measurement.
{"formula": "Ra2CeUO6", "space_group": "Fm-3m", "property": "electric field gradients and quadrupole couplings", "method": {"name": "r²SCAN+U (U = 1 eV on Ce and 1 eV on uranium)", "program": "dft", "known_error": "In our tests on 74 crystals, none a known magnet or with a U, 83 quadrupole couplings lay typically 10% from the measured ones, but small ones can be far off, and in four salts with nearly degenerate d orbitals Fe's Mössbauer splittings were mostly 1.6 to 3 times too large."}, "notes": ["The gradients are for atoms at rest. Vzz is the tensor's principal value of largest size. A coupling is the size of eQVzz/h, for the isotope's tabulated quadrupole moment Q (Stone, IAEA, INDC(NDS)-0833, 2021).", "Spin–orbit coupling is left out, which can move the gradients at and beside Ce and U. In our tests it moved some heavy elements' by next to nothing, and Bi's in Bi₂Se₃ by over half.", "The gradients are those of the magnetic state, whose order, uneven filling of the orbitals or slight distortion can give a site a gradient or an asymmetry that the structure's symmetry forbids. Where it makes a site's atoms differ, the largest is given. An NQR line leaves out the hyperfine field of that order, which would split it.", "The remaining notes are on the crystal's structure and ground state.", "Nearly all the compounds of Ra from which the hull is built are copies of like elements' compounds, so a missing competing phase is likelier than usual.", "The ground state's moments on uranium are the spins alone, without the orbital moments that spin–orbit coupling brings. The real moments on uranium, and their order, may be quite different, or they may vanish.", "In our tests on UO₂, CeO₂ and CeF₃, the gap in r²SCAN+U was about 1 to 3 eV too narrow (against the measured gaps in Chen and Kaltsoyannis, J. Phys. Chem. C 126, 11426, 2022; Lukens et al., Chemical Science, 2023; and Itoh et al., Journal of Luminescence, 2009).", "With spin–orbit coupling a gap in r²SCAN+U is usually too narrow, so it needn't be nearer the real one than the gap without.", "r²SCAN+U can choose the wrong magnetic order, or give one to a crystal that really has none."], "caution": "The crystal's structure or ground state is in some doubt; see the notes after the results.", "values": {"sites": {"Ra": {"Vzz_1e21_V_per_m2": 0.0}, "Ce": {"Vzz_1e21_V_per_m2": 0.0}, "U": {"Vzz_1e21_V_per_m2": 0.0}, "O": {"Vzz_1e21_V_per_m2": -1.97, "asymmetry": 0.0, "Vzz_axis": "along ⟨100⟩ (along its bonds to Ce and U)", "isotope": "17O", "quadrupole_coupling_size_MHz": 1.22, "highest_NQR_line_MHz": 0.366}}}, "structure": {"cell": {"a": 9.004}, "sites": [["Ra", "8c", 0.25, 0.25, 0.25], ["Ce", "4a", 0, 0, 0], ["U", "4b", 0.5, 0.5, 0.5], ["O", "24e", 0.261, 0, 0]], "relaxed_in": "r²SCAN+U (U = 1 eV on Ce and 1 eV on uranium)", "starting_structure": "a guess, made by putting other elements into another crystal's structure, with its cell estimated from like compounds, by learned potentials and a fit to DFT's volumes"}, "ground_state": {"method": "r²SCAN+U", "program": "dft", "energy_above_hull_meV_per_atom": 0, "magnetic_order": "ferrimagnetic"}, "notes_on_the_results": {"notes": ["Among the atoms of O, Vzz lies along 3 different directions.", "By Löwdin's projections, O's p orbital along the axis of Vzz holds 1.59 electrons, and the two across it 1.64 each on average. These counts move charge from anions to cations, so they compare only between sites with like neighbours, and to about 0.03 electron. In our tests an imbalance of under 0.2 electron followed the gradient poorly.", "The remaining notes are on the crystal's structure and ground state.", "The electrons with a U may settle in several states, and this is the lowest that a search found in this cell."]}, "run_times": {"this_property": ["r²SCAN+U single point with electric field gradients (10 atoms, 6×6×6 k-mesh, spin-polarised): 40 s on 4 vCPUs (Intel Xeon).", "r²SCAN+U single point (10 atoms, 6×6×6 k-mesh, spin-polarised): 42 s on 4 vCPUs (Intel Xeon).", "Together these used 5.5 vCPU-minutes."]}}